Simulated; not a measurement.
{"what": "The least recoil energy that knocks Br off a surface, as in sputtering and in the ion step of plasma atomic layer etching", "surface": "bare amorphous InGaZnO₄, then modified (added HBr: 4 in the cell, or 3.4 per nm²)", "kick": "It's given to the Br atom, along the outward normal.", "series": "Other records change the material, its ending, the modifier, its coverage, the kicked atoms or the angle.", "method": "Born–Oppenheimer molecular dynamics in plane-wave PAW DFT, with r²SCAN in VASP, a cutoff of 400 eV and no dipole correction. It has Γ alone, Gaussian smearing of 0.08 eV, whose free energy it follows, and the PAW files Br, Ga_d, H, In_d, O and Zn.", "search": "The kicked atoms are given one common velocity, and the rest start still, at 0 K. Velocity Verlet moves them on VASP's forces, with no thermostat and a time step that keeps each move under about 0.1 Å. As bonds stretch, the electrons are solved again from spin-polarised starts, and a lower state is taken. A trial near the threshold then goes back to about where that state became the lower. The energy that it still gains is added to the outward motion of the kicked atoms and their ligands. A trial ends once the leading atom has turned back, or has come clear, with whatever it carries, by 2.5 Å more than the covalent radii's sum and at least 4 Å, or by 0.8 Å less once it's over the whole slab and pulled by under 0.2 eV/Å. One that does neither in 1.6 ps or 700 steps, or that nears the slab's next image, counts as not leaving. One that is clear counts as leaving if it has energy to spare. That is its kinetic energy along the normal, less the binding that remains and the numerical drift of the total energy, of which a hot molecule, or one with atoms that weren't kicked, is charged only its rise's share. The binding comes from the slab and the fragment calculated apart, each neutral and as it stands. Kicks are tried until one that takes it off and one that doesn't lie within 6%. That assumes that a stronger kick never does less, which can fail where the atom runs into others or can take them with it. Where that seemed likely, a weaker kick was tried too.", "limits": "This is one site and one direction, and counts only the first flight. What leaves is taken to be neutral, and the electrons stay in their lowest state that was found. Their total spin is free to change, which a real flight may be too quick for, and would then cost more. There are no vibrations, which would spread the threshold, and no spin–orbit coupling, which would lower it for a heavy open-shell atom. It isn't the ion energy at which sputtering begins, since an ion passes on only part of its energy, and that has to be turned outwards.", "check_against_measurements": "Three thresholds in r²SCAN were checked against electron-beam damage. A threshold's largest part is the energy to free an atom, which was checked by 24 elements' cohesive energies, without zero-point or spin–orbit terms. In r²SCAN those are a mean of 0.36 eV (6%) off, and the differences between elements 0.51 eV (25%), of which 94% have the right sign. The three thresholds meet the marks that were set beforehand, and those differences miss theirs, of 20%. Neither check has a surface of this sort, so it's unchecked.", "slab": "Ga₁₂In₁₂Zn₁₂Br₄H₁₀O₅₁, over 116 Å². The slab was cut from a glass that the learned potential PET-MAD-S 1.6 quenched from the melt, and that r²SCAN+rVV10 relaxed to zero stress. Its lower part is held, and carries three split water molecules. That potential placed the water, and annealed the slab, and r²SCAN+rVV10 then chose among several forms. Of the surface before its modification: This is one patch of 1.2 nm² of one glass, whose sites differ from each other and from other patches'. The modified layer is the lowest, in r²SCAN+rVV10 in our DFT code, of those that learned potentials proposed after 6,285 trial structures. A plasma leaves a layer that is less ordered, and often thicker. Its lattice is r²SCAN+rVV10's, from our DFT code. Its free atoms were relaxed in r²SCAN in VASP, to a largest force of 0.04 eV/Å.", "threshold_in_r²SCAN": {"eV": 4.48, "between_eV": [4.373, 4.614], "found": "where the spare energy vanishes, by interpolation", "the_Br_leaves_just_above_it_as": "Br", "ratio_to_the_frozen_removal_energy": 1.19}, "doubts": ["Some of these results are doubtful; see the notes after them."], "the_kicked_atoms": {"about": "In r²SCAN, before the kick. Bonds are judged by distance, up to 1.25 times the covalent radii's sum, but none is counted between a compound's cations, and only one for an H on a non-metal. Bader's charges scatter by about 0.1 e between like atoms.", "kicked_mass_Da": 79.9, "depth_of_the_Br_under_the_highest_atom_Å": 0.0, "bonds_to_the_rest_Å": {"Br–In": [2.54]}, "Bader_charges_e": {"the_kicked_Br": -0.59, "mean_of_the_atoms_that_hold_it": {"In": 1.84}}, "the_slab's_gap_on_these_k_points_eV": 2.19}, "frozen_removal_energy": {"about": "The energy to take the kicked atoms far away with every atom frozen, theirs and the slab's, as single points on the r²SCAN structure. The slab and the free atoms are each neutral, and each the lowest that a few starting spins led to. The other methods start from r²SCAN's electronic states, and only rVV10 has long-range dispersion. Nothing relaxes, so it's more than a desorption energy.", "eV": {"r²SCAN": 3.78, "r²SCAN+rVV10": 3.9, "PBEsol": 3.66, "RPBE": 3.18, "HSE06": 3.72}, "the_methods": "agree that it costs energy", "spread_eV": 0.73, "spread_%_of_r²SCAN's": 19.3, "moments_in_r²SCAN_μB": {"free Br": 1, "the slab that is left": 1.0}}, "trials_in_r²SCAN": [{"kick_eV": 4.373, "outcome": "Br comes clear, but would fall back", "after_fs": 175, "steps_calculated": 117, "highest_rise_Å": 3.58, "kinetic_energy_along_the_normal_eV": 0.66, "binding_that_remains_eV": 0.82, "spare_eV": -0.13, "gained_by_changes_of_spin_state_eV": 0.02, "drift_of_the_total_energy_%_of_the_kick": -0.6}, {"kick_eV": 4.614, "outcome": "Br leaves", "after_fs": 156, "steps_calculated": 104, "highest_rise_Å": 3.51, "kinetic_energy_along_the_normal_eV": 0.98, "binding_that_remains_eV": 0.83, "spare_eV": 0.17, "gained_by_changes_of_spin_state_eV": 0.02, "drift_of_the_total_energy_%_of_the_kick": -0.4}, {"kick_eV": 5.586, "outcome": "Br leaves", "after_fs": 120, "steps_calculated": 80, "highest_rise_Å": 3.39, "kinetic_energy_along_the_normal_eV": 2.12, "binding_that_remains_eV": 0.82, "spare_eV": 1.31, "gained_by_changes_of_spin_state_eV": 0.01, "drift_of_the_total_energy_%_of_the_kick": -0.3}], "the_slowest_flight_that_left": {"about": "In r²SCAN, after the kick of 4.614 eV. The rise, the kinetic energy and the pull are along the normal, for the centre of mass of the kicked atoms with any ligands that hung on them, less any that have broken away. Their moment is that within the PAW spheres, which hold only part of it.", "columns": ["fs", "rise_Å", "kinetic_energy_eV", "the_cell's_potential_energy_eV", "pull_back_eV_per_Å", "moment_μB"], "rows": [[16.3, 0.53, 4.1, 0.48, 1.5, 0.0], [32.8, 1.03, 3.32, 1.17, 1.59, 0.0], [50.8, 1.51, 2.61, 1.77, 1.38, 0.0], [73.3, 2.03, 1.96, 2.31, 1.1, 0.0], [97.3, 2.52, 1.5, 2.71, 0.81, 0.0], [124.3, 3.0, 1.17, 2.98, 0.54, 0.0], [155.8, 3.51, 0.98, 3.15, 0.29, 0.29]], "hardest_pull_eV_per_Å": 1.63, "at_a_rise_of_Å": 0.81, "as_Br_comes_clear": {"angle_from_the_normal_deg": 26, "kinetic_energy_of_its_sideways_motion_eV": 0.23, "kinetic_energy_of_the_slab_eV": 0.23, "largest_move_of_an_atom_of_the_slab_Å": 0.8}}, "least_energy_of_a_particle_that_could_give_the_kick": {"about": "By the kinematics of one elastic head-on collision, from the r²SCAN threshold. They hold only for one direct hit from behind the atom, as by an electron that has crossed a thin foil, and aren't thresholds for a plasma's ions.", "an_ion_eV": {"He": 24.6, "Ne": 6.95, "Ar": 5.04, "Kr": 4.48, "Xe": 4.76}, "an_electron_keV": 143.0}, "tests_of_the_method": {"The frozen removal energy in r²SCAN on a shifted 2×2 mesh": {"eV": 3.92, "difference_eV": 0.14, "difference_%": 3.8}}, "structure": {"about": "In Å, with atoms counted from 0.", "cell": [[10.829, 0.0, 0.0], [0.318, 10.751, 0.0], [0.0, 0.0, 26.0]], "symbols": ["O", "O", "Zn", "Zn", "O", "In", "In", "O", "O", "O", "Zn", "O", "O", "In", "Ga", "Ga", "O", "O", "O", "O", "O", "Zn", "O", "In", "In", "O", "O", "O", "O", "In", "O", "In", "Zn", "O", "Ga", "Zn", "In", "O", "Zn", "O", "O", "H", "H", "O", "H", "H", "O", "H", "H", "In", "O", "O", "O", "O", "Ga", "O", "O", "Zn", "O", "O", "Ga", "O", "O", "O", "O", "Ga", "Ga", "In", "Zn", "Zn", "In", "In", "Ga", "O", "O", "O", "O", "Ga", "O", "O", "Zn", "O", "Zn", "O", "O", "O", "O", "O", "Ga", "O", "Ga", "H", "H", "H", "O", "Ga", "Br", "H", "Br", "Br", "Br"], "positions": [[8.868, 9.608, 3.05], [4.489, 2.702, 5.114], [3.717, 7.121, 3.902], [6.086, 3.032, 4.03], [6.423, 4.947, 3.963], [3.377, 4.463, 5.578], [2.622, 1.39, 5.402], [1.716, 3.176, 5.243], [3.888, 10.652, 4.162], [0.259, 7.92, 5.051], [0.766, 6.134, 4.088], [2.601, 5.678, 4.016], [10.501, 5.272, 5.447], [7.698, 0.346, 4.124], [4.83, 9.322, 5.173], [9.493, 8.29, 4.071], [5.386, 7.717, 4.442], [3.435, 8.628, 6.243], [8.09, 4.944, 6.619], [6.345, 10.305, 5.376], [8.415, 7.617, 5.45], [1.709, 9.127, 5.236], [9.246, 10.39, 5.787], [6.727, 6.307, 5.645], [10.23, 7.105, 6.838], [7.258, 2.042, 5.269], [2.184, 5.177, 7.183], [3.678, 0.929, 7.12], [9.913, 2.411, 6.734], [0.573, 3.853, 6.89], [4.987, 5.459, 6.582], [7.68, 9.351, 6.783], [4.381, 7.154, 7.381], [0.994, 0.127, 5.881], [10.218, 0.599, 6.681], [8.079, 2.971, 6.749], [5.629, 1.426, 6.6], [6.286, 7.765, 7.385], [2.419, 8.978, 7.968], [6.467, 2.804, 7.964], [10.09, 6.826, 2.95], [9.985, 6.903, 2.0], [9.552, 5.044, 5.396], [6.706, 1.677, 2.732], [6.159, 1.301, 2.038], [6.772, 5.285, 3.134], [2.513, 8.651, 3.381], [1.832, 8.44, 2.737], [3.297, 10.146, 3.561], [2.273, 5.433, 9.294], [0.543, 8.522, 7.909], [3.288, 7.327, 8.907], [10.399, 5.53, 8.213], [7.158, 5.722, 9.218], [10.232, 9.36, 9.112], [8.741, 8.327, 8.482], [6.577, 0.075, 7.971], [5.65, 4.569, 8.308], [3.014, 10.144, 9.333], [1.562, 2.379, 8.249], [2.939, 1.22, 8.872], [10.012, 0.364, 8.55], [4.237, 4.617, 9.668], [4.458, 1.676, 9.902], [8.927, 3.286, 9.198], [8.666, 4.971, 8.449], [7.084, 7.558, 9.105], [6.562, 1.267, 9.596], [4.085, 8.586, 10.173], [9.212, 0.354, 11.812], [1.707, 2.693, 12.254], [10.793, 2.186, 9.59], [4.785, 3.286, 10.782], [10.245, 6.679, 13.007], [8.25, 7.914, 11.622], [1.58, 1.306, 10.738], [12.059, 6.653, 10.792], [8.41, 3.393, 11.009], [7.825, 10.738, 10.961], [1.047, 4.071, 10.608], [-0.661, 8.43, 12.301], [9.7, 2.147, 11.502], [1.877, 10.194, 11.053], [3.793, 3.351, 12.352], [6.624, 2.939, 11.011], [5.982, 8.521, 10.217], [9.135, 5.016, 11.429], [10.751, 9.619, 10.894], [8.451, 6.329, 12.564], [0.931, 4.381, 13.223], [11.033, 5.391, 11.778], [12.626, 7.303, 11.27], [4.225, 2.948, 13.12], [0.553, 4.455, 14.107], [2.843, 8.649, 11.728], [6.976, 9.248, 11.619], [1.926, 1.009, 14.142], [3.308, 8.779, 12.57], [-1.2, 10.122, 14.008], [5.603, 9.645, 13.427], [6.746, 5.548, 13.854]], "held_atoms": [0, 1, 2, 3, 4, 5, 6, 7, 8, 9, 10, 11, 12, 13, 14, 15, 16, 17, 18, 19, 20, 21, 22, 23, 24, 25, 26, 27, 28, 29, 30, 31, 32, 33, 34, 35, 36, 37, 38, 39, 40, 41, 42, 43, 44, 45, 46, 47, 48], "kicked_atoms": [96], "direction_of_the_kick": [0, 0, 1], "moves_of_over_0.2_Å_by_the_end_of_the_trial_at_4.614_eV": {"O 59": [0.02, -0.01, 0.25], "In 70": [-0.04, -0.01, 0.36], "In 71": [0.06, -0.01, 0.27], "O 75": [-0.3, -0.19, 0.72], "O 79": [0.06, -0.14, 0.25], "O 83": [-0.02, -0.23, 0.15], "O 89": [-0.01, -0.01, 0.25], "H 92": [0.09, 0.29, 0.17], "H 93": [0.08, 0.09, 0.27], "Br 96": [-0.03, 0.78, 3.51]}}, "notes_on_the_results": {"doubts": ["At 4.373 eV much binding remained where the trajectory stopped, 0.82 eV (19% of the kick). That usually means that the fragment still shares charge with the slab, which r²SCAN exaggerates. Any further loss to the slab is neglected.", "At 4.614 eV much binding remained where the trajectory stopped, 0.83 eV (18% of the kick). That usually means that the fragment still shares charge with the slab, which r²SCAN exaggerates. Any further loss to the slab is neglected."]}, "run_times": ["r²SCAN relaxation in VASP (101 atoms): 1,387 s on 32 vCPUs (AMD EPYC).", "single point in VASP (r²SCAN), 7 runs (100 to 101 atoms): 127 to 574 s each on 32 vCPUs (AMD EPYC, Intel Xeon).", "single points of a free atom or molecule in VASP, in several spin states (r²SCAN) (1 atoms): 54 s on 16 vCPUs (AMD EPYC).", "a leg of a r²SCAN trajectory in VASP, 6 runs (101 atoms): 1,273 to 5,647 s each on 32 vCPUs (AMD EPYC, Intel Xeon).", "single points in VASP (r²SCAN, r²SCAN+rVV10, PBEsol, RPBE), 2 runs (100 to 101 atoms): 185 to 394 s each on 32 vCPUs (AMD EPYC, Intel Xeon).", "single points of a free atom or molecule in VASP, in several spin states (r²SCAN, r²SCAN+rVV10, PBEsol, RPBE) (1 atoms): 83 s on 16 vCPUs (AMD EPYC).", "r²SCAN single point in VASP, with Bader's charges by critic2 (101 atoms): 189 s on 32 vCPUs (Intel Xeon).", "single points in VASP (r²SCAN, HSE06), 2 runs (100 to 101 atoms): 910 to 1,126 s each on 32 vCPUs (AMD EPYC, Intel Xeon).", "single points of a free atom or molecule in VASP, in several spin states (r²SCAN, HSE06) (1 atoms): 62 s on 16 vCPUs (Intel Xeon)."]}